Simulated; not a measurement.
{"material": "Si₀.₇₁₈₇₅Ge₀.₂₈₁₂₅/Ge on Si₀.₁₈₇₅Ge₀.₈₁₂₅(001)", "family": "junctions of silicon, germanium and tin", "design": {"substrate": "Si0.1875Ge0.8125", "face": "001", "first": "Si0.71875Ge0.28125", "second": "Ge"}, "junction": "Si₀.₇₁₈₇₅Ge₀.₂₈₁₂₅/Ge on Si₀.₁₈₇₅Ge₀.₈₁₂₅(001)", "substrate": "Si0.1875Ge0.8125", "face": "001", "method": "VASP. Each layer is strained to the substrate's lattice and relaxed in r²SCAN+rVV10. Its band edges are HSE06's, plus the shift that spin–orbit coupling gives the valence edge in r²SCAN. A superlattice of the two, relaxed in r²SCAN, lines them up. An alloy's conduction edge is the centre of its lowest unfolded valley. Its valence edge comes from the centre of its cell's three top levels, split again by the standard three-band formula, with its parents' calculated splitting under this strain and the cell's own strength of spin–orbit coupling.", "check_against_measurements": {"summary": "Against 19 measured junctions on (001), the barrier for holes missed by 0.10 eV on average, which passed narrowly. Most were measured by only one laboratory each, 17 have pure silicon as one side, and only three differ in tin, by up to 10%. The four barriers for electrons all join silicon to alloys with at most 35% germanium, so those in germanium-rich or tin alloys are unchecked, as are junctions of germanium with its tin alloys, the (110) face and the gaps.", "properties": {"barrier for holes": {"bar": "met", "least_change_taken_as_resolved": "0.2 eV"}, "barrier for electrons": {"bar": "missed, with only four measured junctions against the six needed, though those were 0.05 eV off on average", "least_change_taken_as_resolved": "0.2 eV"}}}, "limits": "The atoms are at rest and the interfaces abrupt. Each layer is taken as coherent and uniform, whether or not it could be grown so. This method's gaps are mostly too small, by up to about 0.3 eV in cubic III–V compounds, 0.5 in cubic II–VI ones and 0.9 in ZnO, so it can close a narrow gap that is really open. Against the centre of the top levels in cells of 256 atoms, in r²SCAN without spin–orbit coupling, an alloy's valence edge was mostly within 0.04 eV, but up to 0.12 too low in alloys of very unlike anions, whose highest, partly localised level lay up to 0.18 above it. The small cell also mixes the valleys, so the conduction edge can lie 0.3 eV above the cell's lowest level, and is then uncertain by about 0.1.", "definition": "A barrier is the step in energy that a carrier meets in passing from the first layer into the second, as the mean of the superlattice's two interfaces. For electrons it is the second layer's conduction edge less the first's, and for holes the first layer's valence edge less the second's.", "barriers_eV": {"HSE06": {"electrons": 0.517, "holes": -0.401}, "HSE06 with spin–orbit coupling": {"electrons": 0.517, "holes": -0.487}}, "alignment_as_calculated": "of type II, with electrons in the first layer and holes in the second, whose edges lie 0.19 eV apart (within the method's error of touching)", "first_layer": {"material": "Si0.71875Ge0.28125", "cell": "one special quasirandom structure of 32 atoms", "unstrained_a_by_Vegards_law_A": 5.493, "mean_strain_in_plane_percent": 2.11, "strain_along_growth_axis_percent": -1.83, "mean_tensile_stress_in_plane_GPa": 3.6, "mean_bond_lengths_A": {"Ge–Ge": 2.445, "Si–Ge": 2.416, "Si–Si": 2.377}, "band_gap_eV": {"HSE06": 0.69, "HSE06 with spin–orbit coupling": 0.68}, "HSE06_valleys_above_conduction_edge_eV": {"Δ": [0.37, 0.37, 0.0], "X": [0.48, 0.46, 0.16], "L": [0.79, 0.79, 0.78, 0.79], "Γ": [2.05]}, "splitting_of_top_two_valence_bands_from_its_parents_under_this_strain_eV": 0.24, "small_cells_own_highest_level_above_the_valence_edge_eV": 0.001, "structure_before_relaxing": {"cell_A": [[7.932, 0.0, 0.0], [0.0, 7.932, 0.0], [0.0, 0.0, 10.772]], "symbols": ["Si", "Si", "Si", "Si", "Ge", "Si", "Si", "Ge", "Si", "Si", "Si", "Si", "Si", "Ge", "Si", "Si", "Ge", "Si", "Si", "Si", "Ge", "Ge", "Ge", "Si", "Si", "Si", "Ge", "Si", "Si", "Si", "Ge", "Si"], "positions_A": [[0.0, 0.0, 0.673], [1.983, 0.0, 2.02], [1.983, 1.983, 3.366], [0.0, 1.983, 4.713], [0.0, 0.0, 6.059], [1.983, 0.0, 7.406], [1.983, 1.983, 8.752], [0.0, 1.983, 10.099], [0.0, 3.966, 0.673], [1.983, 3.966, 2.02], [1.983, 5.949, 3.366], [0.0, 5.949, 4.713], [0.0, 3.966, 6.059], [1.983, 3.966, 7.406], [1.983, 5.949, 8.752], [0.0, 5.949, 10.099], [3.966, 0.0, 0.673], [5.949, 0.0, 2.02], [5.949, 1.983, 3.366], [3.966, 1.983, 4.713], [3.966, 0.0, 6.059], [5.949, 0.0, 7.406], [5.949, 1.983, 8.752], [3.966, 1.983, 10.099], [3.966, 3.966, 0.673], [5.949, 3.966, 2.02], [5.949, 5.949, 3.366], [3.966, 5.949, 4.713], [3.966, 3.966, 6.059], [5.949, 3.966, 7.406], [5.949, 5.949, 8.752], [3.966, 5.949, 10.099]]}, "structure_after_relaxing": {"cell_A": [[7.932, 0.0, 0.0], [0.0, 7.932, 0.0], [0.0, 0.0, 10.785]], "symbols": ["Si", "Si", "Si", "Si", "Ge", "Si", "Si", "Ge", "Si", "Si", "Si", "Si", "Si", "Ge", "Si", "Si", "Ge", "Si", "Si", "Si", "Ge", "Ge", "Ge", "Si", "Si", "Si", "Ge", "Si", "Si", "Si", "Ge", "Si"], "positions_A": [[0.006, -0.021, 0.708], [1.961, -0.003, 2.06], [1.979, 1.998, 3.361], [0.004, 2.013, 4.688], [0.038, 0.004, 6.042], [1.988, 0.0, 7.456], [2.005, 1.97, 8.768], [0.03, 1.986, 10.142], [0.014, 3.987, 0.704], [1.985, 3.969, 2.027], [1.983, 5.934, 3.367], [0.028, 5.92, 4.709], [-0.013, 3.963, 6.041], [1.984, 3.966, 7.409], [1.981, 5.963, 8.791], [0.026, 5.945, 10.149], [3.958, 0.004, 0.686], [5.97, 0.02, 2.028], [5.954, 1.99, 3.357], [3.963, 2.008, 4.681], [3.929, -0.001, 6.034], [5.945, -0.005, 7.409], [5.926, 2.02, 8.766], [3.936, 2.012, 10.121], [3.95, 3.964, 0.683], [5.947, 3.945, 1.995], [5.95, 5.942, 3.364], [3.938, 5.924, 4.701], [3.98, 3.967, 6.033], [5.949, 3.971, 7.362], [5.952, 5.911, 8.79], [3.941, 5.922, 10.128]]}}, "second_layer": {"material": "Ge", "cell": "four atoms", "unstrained_a_by_Vegards_law_A": 5.65, "mean_strain_in_plane_percent": -0.73, "strain_along_growth_axis_percent": 0.56, "mean_tensile_stress_in_plane_GPa": -1.1, "mean_bond_lengths_A": {"Ge–Ge": 2.439}, "band_gap_eV": {"HSE06": 0.806, "HSE06 with spin–orbit coupling": 0.71}, "HSE06_valleys_above_conduction_edge_eV": {"L": [0.0, 0.0, 0.0, 0.0], "Γ": [0.15], "Δ": [0.15, 0.15, 0.28], "X": [0.36, 0.36, 0.47]}, "r2SCAN_splitting_of_top_two_valence_bands_eV": 0.062, "structure_before_relaxing": {"cell_A": [[3.966, 0.0, 0.0], [0.0, 3.966, 0.0], [0.0, 0.0, 5.689]], "symbols": ["Ge", "Ge", "Ge", "Ge"], "positions_A": [[0.0, 0.0, 0.711], [1.983, 0.0, 2.133], [1.983, 1.983, 3.556], [0.0, 1.983, 4.978]]}, "structure_after_relaxing": {"cell_A": [[3.966, 0.0, 0.0], [0.0, 3.966, 0.0], [0.0, 0.0, 5.681]], "symbols": ["Ge", "Ge", "Ge", "Ge"], "positions_A": [[0.0, -0.0, 0.71], [1.983, 0.0, 2.131], [1.983, 1.983, 3.551], [0.0, 1.983, 4.971]]}}, "superlattice_before_relaxing": {"cell_A": [[7.932, 0.0, 0.0], [0.0, 7.932, 0.0], [0.0, 0.0, 33.222]], "symbols": ["Si", "Si", "Si", "Si", "Ge", "Si", "Si", "Ge", "Si", "Si", "Si", "Si", "Si", "Ge", "Si", "Si", "Ge", "Si", "Si", "Si", "Ge", "Ge", "Ge", "Si", "Si", "Si", "Ge", "Si", "Si", "Si", "Ge", "Si", "Si", "Si", "Si", "Si", "Si", "Si", "Si", "Si", "Ge", "Si", "Si", "Si", "Si", "Si", "Ge", "Si", "Ge", "Ge", "Ge", "Ge", "Ge", "Ge", "Ge", "Ge", "Ge", "Ge", "Ge", "Ge", "Ge", "Ge", "Ge", "Ge", "Ge", "Ge", "Ge", "Ge", "Ge", "Ge", "Ge", "Ge", "Ge", "Ge", "Ge", "Ge", "Ge", "Ge", "Ge", "Ge", "Ge", "Ge", "Ge", "Ge", "Ge", "Ge", "Ge", "Ge", "Ge", "Ge", "Ge", "Ge", "Ge", "Ge", "Ge", "Ge"], "positions_A": [[0.006, 7.911, 0.708], [1.961, 7.929, 2.06], [1.979, 1.998, 3.361], [0.004, 2.013, 4.688], [0.038, 0.004, 6.042], [1.988, 0.0, 7.456], [2.005, 1.97, 8.768], [0.03, 1.986, 10.142], [0.014, 3.987, 0.704], [1.985, 3.969, 2.027], [1.983, 5.934, 3.367], [0.028, 5.92, 4.709], [7.919, 3.963, 6.041], [1.984, 3.966, 7.409], [1.981, 5.963, 8.791], [0.026, 5.945, 10.149], [3.958, 0.004, 0.686], [5.97, 0.02, 2.028], [5.954, 1.99, 3.357], [3.963, 2.008, 4.681], [3.929, 7.932, 6.034], [5.945, 7.927, 7.409], [5.926, 2.02, 8.766], [3.936, 2.012, 10.121], [3.95, 3.964, 0.683], [5.947, 3.945, 1.995], [5.95, 5.942, 3.364], [3.938, 5.924, 4.701], [3.98, 3.967, 6.033], [5.949, 3.971, 7.362], [5.952, 5.911, 8.79], [3.941, 5.922, 10.128], [0.006, 7.911, 11.493], [1.961, 7.929, 12.845], [1.979, 1.998, 14.146], [0.004, 2.013, 15.473], [0.014, 3.987, 11.489], [1.985, 3.969, 12.812], [1.983, 5.934, 14.152], [0.028, 5.92, 15.494], [3.958, 0.004, 11.471], [5.97, 0.02, 12.813], [5.954, 1.99, 14.142], [3.963, 2.008, 15.466], [3.95, 3.964, 11.468], [5.947, 3.945, 12.78], [5.95, 5.942, 14.149], [3.938, 5.924, 15.486], [0.0, 0.0, 16.888], [1.983, 0.0, 18.308], [1.983, 1.983, 19.728], [0.0, 1.983, 21.149], [0.0, 0.0, 22.569], [1.983, 0.0, 23.989], [1.983, 1.983, 25.41], [0.0, 1.983, 26.83], [0.0, 0.0, 28.25], [1.983, 0.0, 29.671], [1.983, 1.983, 31.091], [0.0, 1.983, 32.511], [0.0, 3.966, 16.888], [1.983, 3.966, 18.308], [1.983, 5.949, 19.728], [0.0, 5.949, 21.149], [0.0, 3.966, 22.569], [1.983, 3.966, 23.989], [1.983, 5.949, 25.41], [0.0, 5.949, 26.83], [0.0, 3.966, 28.25], [1.983, 3.966, 29.671], [1.983, 5.949, 31.091], [0.0, 5.949, 32.511], [3.966, 0.0, 16.888], [5.949, 0.0, 18.308], [5.949, 1.983, 19.728], [3.966, 1.983, 21.149], [3.966, 0.0, 22.569], [5.949, 0.0, 23.989], [5.949, 1.983, 25.41], [3.966, 1.983, 26.83], [3.966, 0.0, 28.25], [5.949, 0.0, 29.671], [5.949, 1.983, 31.091], [3.966, 1.983, 32.511], [3.966, 3.966, 16.888], [5.949, 3.966, 18.308], [5.949, 5.949, 19.728], [3.966, 5.949, 21.149], [3.966, 3.966, 22.569], [5.949, 3.966, 23.989], [5.949, 5.949, 25.41], [3.966, 5.949, 26.83], [3.966, 3.966, 28.25], [5.949, 3.966, 29.671], [5.949, 5.949, 31.091], [3.966, 5.949, 32.511]]}, "superlattice_after_relaxing": {"cell_A": [[7.932, 0.0, 0.0], [0.0, 7.932, 0.0], [0.0, 0.0, 33.222]], "symbols": ["Si", "Si", "Si", "Si", "Ge", "Si", "Si", "Ge", "Si", "Si", "Si", "Si", "Si", "Ge", "Si", "Si", "Ge", "Si", "Si", "Si", "Ge", "Ge", "Ge", "Si", "Si", "Si", "Ge", "Si", "Si", "Si", "Ge", "Si", "Si", "Si", "Si", "Si", "Si", "Si", "Si", "Si", "Ge", "Si", "Si", "Si", "Si", "Si", "Ge", "Si", "Ge", "Ge", "Ge", "Ge", "Ge", "Ge", "Ge", "Ge", "Ge", "Ge", "Ge", "Ge", "Ge", "Ge", "Ge", "Ge", "Ge", "Ge", "Ge", "Ge", "Ge", "Ge", "Ge", "Ge", "Ge", "Ge", "Ge", "Ge", "Ge", "Ge", "Ge", "Ge", "Ge", "Ge", "Ge", "Ge", "Ge", "Ge", "Ge", "Ge", "Ge", "Ge", "Ge", "Ge", "Ge", "Ge", "Ge", "Ge"], "positions_A": [[0.004, 7.936, 0.701], [1.954, 7.933, 2.055], [1.978, 2.002, 3.354], [0.006, 2.014, 4.688], [0.04, 0.004, 6.042], [1.989, -0.0, 7.46], [2.005, 1.97, 8.772], [0.031, 1.989, 10.15], [0.001, 3.963, 0.686], [1.981, 3.965, 2.003], [1.979, 5.93, 3.353], [0.031, 5.919, 4.707], [7.921, 3.964, 6.041], [1.984, 3.967, 7.412], [1.981, 5.962, 8.796], [0.027, 5.943, 10.156], [3.961, 0.005, 0.704], [5.977, 0.025, 2.031], [5.955, 1.991, 3.362], [3.961, 2.01, 4.679], [3.926, 7.93, 6.031], [5.944, 7.927, 7.41], [5.925, 2.022, 8.77], [3.935, 2.014, 10.128], [3.965, 3.961, 0.688], [5.952, 3.941, 1.998], [5.954, 5.941, 3.362], [3.936, 5.922, 4.693], [3.978, 3.968, 6.031], [5.949, 3.971, 7.361], [5.952, 5.91, 8.795], [3.939, 5.92, 10.134], [0.006, 7.91, 11.498], [1.961, 7.928, 12.849], [1.978, 1.986, 14.163], [-0.002, 1.991, 15.479], [0.017, 3.988, 11.503], [1.985, 3.97, 12.838], [1.984, 5.946, 14.174], [0.022, 5.942, 15.505], [3.958, 0.004, 11.475], [5.97, 0.02, 12.818], [5.954, 1.989, 14.147], [3.968, 1.985, 15.471], [3.947, 3.964, 11.481], [5.946, 3.946, 12.789], [5.948, 5.943, 14.16], [3.943, 5.948, 15.505], [0.003, 0.004, 16.854], [1.983, 0.006, 18.285], [1.983, 1.981, 19.717], [-0.001, 1.984, 21.136], [-0.001, -0.001, 22.56], [1.983, -0.0, 23.984], [1.984, 1.983, 25.409], [-0.0, 1.982, 26.832], [-0.0, -0.001, 28.258], [1.982, -0.001, 29.683], [1.977, 1.985, 31.099], [0.005, 1.981, 32.538], [0.003, 3.961, 16.863], [1.985, 3.959, 18.291], [1.984, 5.951, 19.706], [0.0, 5.949, 21.133], [-0.001, 3.967, 22.561], [1.983, 3.966, 23.984], [1.984, 5.95, 25.409], [-0.001, 5.951, 26.831], [-0.0, 3.967, 28.253], [1.979, 3.968, 29.679], [1.978, 5.947, 31.108], [-0.0, 5.951, 32.548], [3.963, 0.006, 16.856], [5.949, 0.001, 18.279], [5.949, 1.981, 19.709], [3.967, 1.983, 21.137], [3.967, -0.001, 22.56], [5.949, -0.0, 23.985], [5.949, 1.983, 25.409], [3.967, 1.983, 26.835], [3.966, -0.001, 28.26], [5.95, 0.0, 29.686], [5.955, 1.985, 31.108], [3.961, 2.006, 32.516], [3.963, 3.959, 16.855], [5.948, 3.965, 18.285], [5.949, 5.951, 19.707], [3.966, 5.949, 21.134], [3.967, 3.967, 22.56], [5.949, 3.967, 23.985], [5.949, 5.949, 25.408], [3.967, 5.95, 26.833], [3.966, 3.968, 28.259], [5.953, 3.966, 29.681], [5.954, 5.947, 31.109], [3.966, 5.927, 32.526]]}, "run_times": ["r²SCAN+rVV10 relaxation of a strained layer in VASP, 2 runs (4 to 32 atoms): 134 to 960 s each on 16 vCPUs (AMD EPYC).", "r²SCAN and HSE06 levels of a strained layer in VASP, 2 runs (4 to 32 atoms): 226 to 1,087 s each on 16 vCPUs (AMD EPYC).", "r²SCAN levels of a strained layer, without and with spin–orbit coupling, in VASP, 2 runs (4 to 32 atoms): 65 to 440 s each on 16 vCPUs (AMD EPYC).", "r²SCAN relaxation of the superlattice in VASP (96 atoms): 753 s on 60 vCPUs (AMD EPYC)."]}